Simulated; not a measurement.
{"material": "amorphous Ni₆₈Si₂₇Ta₅", "family": "amorphous metals", "design": {"base": "Ni", "second": "Ta", "second_percent": 5, "third": "Si", "third_percent": 27, "fourth": null, "fourth_percent": 0}, "nominal_atomic_percent": {"Ni": 68.0, "Si": 27.0, "Ta": 5.0}, "method": "One cell of this glass, which learned potentials quenched from the melt and DFT then relaxed. One cell's values scatter about the glass's. So fast a quench leaves more disorder than a real glass has, and the composition may really crystallise or unmix. VASP then calculated the cells in r²SCAN at one k-point, without spin. A cell counts as relaxed if no force is over 0.15 eV/Å. For the moduli, our DFT code relaxed the atoms of this cell further, to a tolerance of 0.01 eV/Å, in r²SCAN at one k-point, at VASP's volume and with spin treated as in VASP. No atom moved by more than 0.07 Å. Our DFT code then relaxed the atoms again under each of six strains, at ±1%. A cell gives no moduli if an atom then moves by over 0.15 Å. One k-point is coarse for a metal, so a finer mesh could move the moduli either way. The moduli are Voigt's averages, an upper bound. Neighbours are counted within the mean of their solid-angle shells, and their means are over the atoms. The mean bond length is over all those pairs. The check against measurements used each kind of bond's median instead, and not this mean. The formation energy is from the elements' crystals and molecules, whose runs had their own cutoff and k-meshes, with no correction.", "check_against_measurements": {"summary": "Against measurements on amorphous metals, this method's mean error, and its root-mean-square error in a change, were: density 3% high and 9% (31 cases); Young's modulus 9% low and 17% (58 cases, and 2 with no value). Over amorphous materials of all sorts, they were 1% high and 2% for 50 bond lengths, and 1% high and 13% for 53 coordination numbers. No formation energy or thermal conductivity was compared. Magnetisations were compared almost only for alloys rich in Fe, Co and Ni. The spins start parallel, so a dilute alloy can keep a moment here and really be no ferromagnet, as Co₄₅Y₅₅ did, with 0.12 T. Moduli for which DFT relaxed the atoms under strain, as here, weren't compared with measurements. In those that were, a learned potential proposed how the atoms shift, which relaxes them less fully, and so gives stiffer values. So this record's method is probably further below measured moduli, on average, than that comparison shows.", "properties": {"density": {"bar": "missed, with an error in a change of 9%, against a bar of 5.5% and 80% for predicting no change", "least_change_taken_as_resolved": "10%"}, "Young's modulus": {"bar": "unchecked", "least_change_taken_as_resolved": "22%"}}}, "atoms_in_the_cell": {"Ni": 67, "Si": 27, "Ta": 4}, "density_g_per_cm3": 8.222, "youngs_modulus_gpa": 138.744, "mean_coordination": 11.939, "mean_bond_length_angstrom": 2.526, "formation_energy_ev_per_atom": -0.389, "bulk_modulus_gpa": 206.778, "shear_modulus_gpa": 49.974, "failures": [], "structure_from_the_learned_potential": {"cubic_cell_side_angstrom": 10.32, "positions_angstrom": {"Ni": [[9.649, 7.921, 8.94], [3.507, 6.906, 8.209], [9.531, 4.781, 6.425], [3.873, 5.526, 6.016], [8.041, 2.83, 2.668], [6.485, 0.916, 3.592], [3.47, 0.706, 5.503], [2.132, 2.125, 3.903], [0.624, 1.659, 9.553], [2.074, 7.305, 5.284], [4.596, 1.774, 0.402], [1.515, 8.024, 0.195], [10.17, 1.615, 3.106], [3.866, 8.591, 6.362], [7.74, 6.868, 7.606], [1.404, 10.248, 3.63], [5.041, 5.577, 9.761], [8.861, 7.169, 2.66], [1.103, 6.104, 8.864], [5.557, 3.016, 2.495], [10.161, 8.538, 4.883], [4.262, 3.015, 4.719], [1.617, 3.937, 5.344], [8.399, 6.843, 5.215], [10.096, 9.694, 7.052], [2.679, 0.168, 9.971], [0.466, 0.015, 1.176], [2.789, 5.432, 3.765], [6.995, 4.425, 8.614], [5.545, 8.782, 2.828], [8.184, 4.787, 4.1], [7.654, 9.005, 4.015], [9.859, 6.297, 0.472], [5.966, 9.428, 7.179], [1.963, 0.699, 7.625], [4.593, 5.305, 1.931], [7.234, 2.051, 0.183], [7.186, 8.782, 0.841], [1.58, 5.797, 1.74], [3.349, 9.034, 3.954], [9.003, 2.982, 8.795], [5.982, 7.362, 5.748], [6.977, 5.046, 6.124], [4.537, 9.279, 0.626], [5.209, 3.585, 6.99], [7.966, 2.872, 6.527], [3.166, 4.485, 8.311], [8.887, 0.125, 9.793], [7.499, 6.511, 10.078], [5.637, 7.834, 9.101], [7.039, 5.349, 1.977], [0.786, 1.377, 5.597], [8.416, 4.207, 0.361], [0.94, 7.948, 2.681], [1.781, 8.413, 7.793], [2.056, 1.963, 1.365], [3.419, 7.421, 2.027], [4.369, 1.244, 8.026], [5.514, 5.089, 4.141], [5.954, 1.382, 6.02], [1.004, 3.412, 7.753], [3.41, 3.919, 0.42], [6.134, 0.139, 9.405], [0.908, 3.801, 2.831], [7.889, 0.544, 7.5], [10.27, 7.066, 6.788], [8.294, 0.455, 1.924]], "Si": [[9.486, 2.133, 0.899], [5.598, 7.169, 1.063], [5.496, 5.918, 7.593], [2.52, 9.46, 1.736], [9.669, 9.549, 3.056], [2.766, 2.37, 9.251], [8.122, 8.786, 6.286], [9.824, 3.233, 4.718], [2.962, 6.179, 10.315], [6.493, 2.172, 8.29], [1.76, 9.515, 5.774], [6.128, 0.429, 1.399], [9.918, 1.583, 7.436], [3.981, 9.292, 8.549], [0.67, 9.732, 9.197], [4.241, 7.038, 4.244], [6.62, 3.083, 4.638], [3.081, 2.677, 6.665], [6.013, 3.895, 0.441], [3.269, 3.565, 2.641], [9.395, 4.904, 2.169], [1.732, 5.638, 6.805], [5.42, 9.706, 4.976], [9.186, 5.379, 8.711], [6.778, 6.873, 3.603], [7.605, 8.837, 8.81], [9.456, 8.506, 0.816]], "Ta": [[4.008, 0.948, 2.927], [8.566, 0.886, 5.005], [0.284, 5.955, 4.303], [0.866, 4.084, 0.035]]}}, "structure_relaxed_by_dft": {"cubic_cell_side_angstrom": 10.303, "positions_angstrom": {"Ni": [[9.727, 7.894, 8.919], [3.55, 6.993, 8.349], [9.277, 4.801, 6.439], [3.987, 5.756, 6.156], [8.025, 2.874, 2.587], [6.442, 1.003, 3.574], [3.495, 0.644, 5.522], [2.164, 2.141, 4.058], [0.604, 1.727, 9.519], [2.075, 7.185, 5.402], [4.572, 1.726, 0.306], [1.591, 8.066, 0.088], [10.158, 1.564, 3.089], [3.883, 8.563, 6.475], [7.791, 6.867, 7.583], [1.582, 10.175, 3.533], [5.133, 5.633, 9.83], [8.837, 7.12, 2.654], [1.247, 6.108, 8.848], [5.525, 3.012, 2.317], [10.224, 8.502, 4.915], [4.46, 2.793, 4.569], [0.964, 3.418, 5.752], [8.321, 6.863, 5.167], [10.108, 9.783, 7.112], [2.683, 0.235, 9.783], [0.424, 0.02, 1.15], [2.646, 4.695, 4.467], [7.056, 4.511, 8.527], [5.621, 8.881, 2.769], [7.976, 4.91, 3.958], [7.649, 8.975, 4.033], [10.13, 6.291, 0.604], [6.169, 9.264, 7.04], [1.855, 1.008, 7.455], [4.477, 5.411, 1.993], [7.22, 2.002, 0.255], [7.205, 8.849, 0.786], [1.969, 5.655, 2.166], [3.465, 8.833, 4.074], [8.789, 2.734, 8.824], [5.684, 7.425, 5.3], [6.834, 5.178, 6.065], [4.541, 9.361, 0.569], [5.235, 3.634, 6.924], [7.814, 2.93, 6.535], [3.242, 4.514, 8.292], [8.864, 0.149, 9.801], [7.727, 6.616, 10.099], [5.734, 7.873, 9.121], [6.91, 5.35, 1.777], [0.587, 1.007, 5.355], [8.477, 4.231, 0.304], [0.914, 7.897, 2.532], [1.802, 8.445, 7.829], [2.071, 1.903, 1.376], [3.432, 7.578, 1.887], [4.312, 1.355, 7.984], [5.426, 5.04, 4.153], [5.924, 1.362, 6.044], [0.74, 3.771, 8.126], [3.56, 3.877, 0.429], [6.127, 0.148, 9.292], [0.823, 3.726, 2.947], [7.93, 0.619, 7.535], [10.284, 6.952, 6.793], [8.27, 0.42, 1.992]], "Si": [[9.475, 2.104, 0.897], [5.619, 7.256, 1.061], [5.56, 6.07, 7.663], [2.5, 9.541, 1.576], [9.718, 9.53, 3.097], [2.712, 2.452, 9.182], [8.306, 8.74, 6.322], [9.391, 3.231, 4.554], [2.964, 6.14, 0.101], [6.456, 2.222, 8.318], [1.827, 9.428, 5.797], [6.112, 0.458, 1.392], [9.97, 1.904, 7.194], [4.112, 9.366, 8.524], [0.671, 9.806, 9.17], [3.78, 6.617, 3.937], [6.675, 3.096, 4.579], [3.128, 2.83, 6.433], [6.023, 3.813, 0.254], [3.226, 3.524, 2.621], [9.344, 4.89, 2.184], [1.733, 5.357, 6.725], [5.406, 9.734, 4.942], [9.318, 5.39, 8.759], [6.688, 6.847, 3.436], [7.69, 8.838, 8.79], [9.446, 8.463, 0.814]], "Ta": [[3.967, 0.874, 2.921], [8.451, 0.833, 5.035], [0.246, 5.874, 4.371], [1.024, 4.106, 0.313]]}}, "run_times": ["melt and quench on the learned potential PET-MAD-S 1.6, 6 runs (98 to 102 atoms): 5,071 to 9,513 s each on 4 vCPUs (AMD EPYC, Intel Xeon).", "tight r²SCAN relaxation in our DFT code, 6 runs (98 to 102 atoms): 22 to 109 s each on 16 vCPUs (AMD EPYC).", "r²SCAN relaxations in our DFT code at a strain of each sign, 26 runs (98 to 102 atoms): 39 to 132 s each on 16 vCPUs (AMD EPYC, Intel Xeon)."]}